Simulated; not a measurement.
{"material": "amorphous SiO₂/largely crystalline HfO₂ with an oxide layer of 75% Zr and 25% Na", "family": "dipole layers between amorphous silica and largely crystalline hafnia", "design": {"dopant": "Zr", "codopant": "Na", "share": 25}, "added_cations_1e14_per_cm2": {"Na": 1.81, "Zr": 5.44}, "method": "Learned potentials made this structure. NEP89 quenched the two films, and PET-MAD relaxed them, and then, with every mass set to 25 u, melted the middle of the stack at 5000 K, held it at 3200 K for 4.5 ps, cooled it to 1400 K in 9 ps and then to 100 K, and relaxed it. r²SCAN at 500 eV (PAW, Γ point, dipole correction) then relaxed it for up to 12 steps, towards 0.12 eV/Å. Atoms tagged 0 stayed where the potentials put them, and those tagged 2 moved as one body. The undoped stacks' and crystalline oxides' values were calculated beforehand in the DFT code, with the same PAW files. A threshold shift is the vacuum step of a blank, which is the same stack with a layer of HfO₂, less this stack's.", "check_against_measurements": "This method missed its check: for six elements, differences between mean shifts were 0.32 V off, where 0.25 was allowed and predicting no change gives 0.44. That supports a large change's direction, and not its size. The other quantities are unchecked. No measured shift was compared for Na. No measured shift was compared for Zr.", "limits": "There is no silicon channel, gate metal or fixed charge, and the layer was put at the interface by hand. The potentials have no explicit long-range electrostatics. PET-MAD's energies favour large dipoles more than r²SCAN's do, so it probably exaggerates differences between layers. The slab's free faces can set its gap. The melt's height is fixed by an assumed volume for each oxide, which the added thickness mostly repeats.", "note": "This is one small glass. Its step scatters from glass to glass by 0.6 to 1.2 V, depending on the layer, so only the mean of many is a prediction. A state's shares are as the DFT code divides it among the atoms, and another division would give other shares.", "zero_of_the_shifts": "The blank only adds HfO₂ to HfO₂, which should shift nothing, yet its vacuum step lies 0.26 ± 0.05 V from that of the stack with no layer, for an unknown cause. So the zero of these shifts is unsure by about that much, and those from the blank were mostly more negative than the measured ones.", "threshold_shift_of_all_cells_V": {"mean": -0.462, "standard_error": 0.076, "cells": 128, "mean_from_the_stack_with_no_layer": -0.198}, "r2SCAN": {"vacuum_step_hafnia_less_silica_eV": -0.582, "slab_gap_eV": 4.433, "highest_filled_state_shares": {"Si": 0.01, "O": 0.95, "Hf": 0.03, "Na": 0.0, "Zr": 0.01}, "lowest_empty_state_shares": {"Si": 0.0, "O": 0.4, "Hf": 0.59, "Na": 0.0, "Zr": 0.0}, "threshold_shift_V": -1.722, "largest_force_left_eV_per_angstrom": 0.168, "dopants": {"Na": {"effective_coordination_number": 4.91, "oxygen_bond_angstrom": 2.363, "share_of_its_oxygens_on_Si": 0.7, "share_of_its_oxygens_on_Hf": 0.2}, "Zr": {"effective_coordination_number": 5.21, "oxygen_bond_angstrom": 2.067, "share_of_its_oxygens_on_Si": 0.54, "share_of_its_oxygens_on_Hf": 0.42}}, "Si_O_Si_bridges": 37, "oxygens_on_one_Si": 22, "O_O_bonds": 0}, "structure_from_the_learned_potentials": {"cell_angstrom": [10.5, 10.5, 29.0], "elements": "Si O Si Si Si O O Si O O Si O O O O O Si O Si O O O O Si O Si Si O O O O Si O O O Si Si Si O O O Si Si Si Si O Si O O O O O O Si O O Si O O O O O O O O O Si O O Si O O Hf Hf O O O O Hf O Hf O O O O O O O Hf O O O O Hf Hf O O O Hf Hf O O Hf Hf O O O Hf O O O O O O O Hf Hf O Hf O O O O O O O O Hf O Hf O Hf Hf O O Hf O Hf O Hf O Hf Hf O O O Na Zr Zr O O Zr O O O O O Na O Zr Zr O O O Zr", "tags": "000101000001100001110101011000110100001110110110101011000011010011101011212221211122111211212222122122212211221122212211112211121211211221221111111111111111111111111", "positions_angstrom": [[4.517, 4.554, 6.197], [3.075, 4.313, 6.89], [4.161, 9.939, 6.214], [6.316, 3.135, 12.439], [8.043, 7.101, 6.28], [4.27, 0.707, 10.253], [4.951, 3.144, 5.541], [3.866, 0.668, 8.695], [1.1, 3.578, 8.557], [8.564, 9.489, 8.646], [5.426, 1.963, 6.558], [9.478, 7.966, 10.458], [0.148, 5.957, 11.31], [9.339, 2.092, 8.285], [1.422, 2.11, 6.45], [8.844, 5.83, 5.683], [1.598, 0.598, 7.031], [7.007, 9.023, 16.343], [3.884, 1.545, 11.63], [9.661, 0.153, 10.704], [9.036, 8.365, 6.342], [5.908, 4.348, 11.393], [6.899, 2.22, 7.123], [9.24, 6.118, 17.098], [2.257, 0.732, 8.509], [5.193, 5.826, 11.176], [8.781, 9.392, 10.234], [7.51, 6.721, 7.777], [4.508, 1.939, 7.912], [8.569, 0.456, 6.388], [8.53, 6.92, 12.754], [8.729, 2.181, 16.089], [5.689, 4.797, 7.304], [3.6, 5.552, 11.459], [2.621, 10.382, 5.995], [6.006, 6.187, 8.076], [9.541, 4.578, 6.399], [8.461, 1.982, 6.904], [1.737, 7.135, 14.638], [5.564, 5.973, 9.582], [10.256, 1.564, 12.994], [9.264, 9.726, 7.178], [2.995, 4.182, 12.104], [9.845, 7.241, 11.851], [1.624, 3.633, 7.004], [3.436, 3.004, 11.046], [3.463, 3.212, 15.039], [5.227, 0.574, 5.743], [5.666, 7.138, 11.921], [0.638, 4.596, 6.14], [1.413, 3.977, 12.238], [5.017, 7.252, 7.355], [4.132, 6.908, 15.831], [0.667, 8.292, 14.323], [9.304, 4.631, 8.033], [4.519, 5.859, 5.206], [5.155, 7.275, 5.729], [0.322, 10.137, 7.223], [5.233, 1.906, 12.459], [2.783, 0.896, 12.584], [6.736, 7.377, 5.345], [1.419, 9.713, 14.528], [4.384, 8.617, 5.308], [4.37, 9.854, 7.854], [0.112, 5.979, 16.353], [9.873, 3.562, 10.494], [10.437, 4.427, 11.769], [8.979, 3.137, 5.882], [0.284, 8.217, 12.74], [10.008, 3.449, 8.917], [3.646, 3.988, 13.583], [7.504, 9.498, 11.274], [3.722, 2.882, 22.274], [2.108, 6.632, 19.592], [8.965, 1.471, 21.788], [3.724, 1.51, 23.748], [1.974, 4.0, 21.971], [1.707, 10.149, 18.629], [0.223, 2.885, 22.269], [3.836, 5.383, 19.814], [5.475, 1.416, 19.608], [1.925, 5.152, 18.243], [5.47, 1.471, 21.788], [3.72, 6.769, 23.719], [0.161, 2.092, 20.014], [0.229, 7.384, 20.063], [7.195, 0.223, 19.972], [1.977, 9.256, 21.96], [5.408, 6.608, 19.647], [8.809, 3.56, 15.345], [7.222, 4.33, 23.792], [9.192, 5.124, 18.449], [3.719, 4.327, 23.794], [0.225, 8.14, 22.24], [5.47, 5.478, 23.358], [8.97, 3.997, 21.977], [8.512, 2.538, 17.728], [3.728, 9.566, 23.778], [8.975, 0.215, 23.366], [8.815, 9.889, 15.801], [5.47, 3.998, 21.982], [0.224, 4.33, 23.786], [7.225, 8.136, 22.244], [3.599, 3.875, 18.338], [0.221, 6.77, 23.712], [5.468, 6.725, 21.766], [3.678, 7.933, 20.086], [8.848, 6.66, 19.744], [5.479, 9.254, 21.963], [1.974, 6.729, 21.762], [3.759, 2.693, 20.164], [5.502, 2.965, 18.22], [7.219, 1.512, 23.749], [0.226, 9.567, 23.778], [0.224, 1.511, 23.739], [8.855, 1.388, 19.457], [3.726, 8.137, 22.241], [7.219, 6.77, 23.72], [1.321, 1.094, 13.975], [5.434, 8.067, 18.185], [9.891, 8.316, 15.315], [5.75, 0.252, 17.89], [8.966, 6.726, 21.762], [7.229, 9.566, 23.783], [7.13, 5.426, 19.943], [8.735, 7.521, 17.878], [7.265, 7.981, 20.085], [1.974, 5.478, 23.35], [7.356, 2.765, 20.031], [7.219, 2.883, 22.275], [8.851, 10.353, 18.005], [7.143, 9.348, 18.463], [8.972, 5.477, 23.352], [2.382, 7.606, 17.812], [5.701, 5.511, 17.842], [5.477, 0.215, 23.367], [1.978, 1.473, 21.786], [7.192, 4.114, 18.408], [8.974, 9.255, 21.96], [1.978, 0.216, 23.364], [6.582, 3.932, 13.802], [2.064, 1.307, 19.593], [3.472, 9.339, 18.205], [1.986, 2.583, 15.014], [2.435, 2.369, 18.015], [3.845, 9.861, 16.338], [5.781, 3.296, 9.371], [6.846, 8.372, 13.046], [5.47, 0.321, 15.693], [7.576, 2.362, 11.812], [9.945, 1.114, 15.763], [2.23, 6.158, 16.343], [7.453, 1.187, 15.725], [9.385, 4.39, 12.942], [5.561, 9.574, 14.035], [8.285, 9.891, 13.798], [6.718, 6.865, 14.457], [3.526, 8.591, 14.319], [3.906, 0.18, 19.726], [8.081, 5.132, 14.225], [8.647, 0.766, 12.296], [3.445, 4.351, 16.23], [4.572, 2.067, 15.287], [7.849, 5.667, 16.347], [5.966, 7.013, 16.335]]}, "structure_after_r2SCAN": {"cell_angstrom": [10.5, 10.5, 29.0], "elements": "Si O Si Si Si O O Si O O Si O O O O O Si O Si O O O O Si O Si Si O O O O Si O O O Si Si Si O O O Si Si Si Si O Si O O O O O O Si O O Si O O O O O O O O O Si O O Si O O Hf Hf O O O O Hf O Hf O O O O O O O Hf O O O O Hf Hf O O O Hf Hf O O Hf Hf O O O Hf O O O O O O O Hf Hf O Hf O O O O O O O O Hf O Hf O Hf Hf O O Hf O Hf O Hf O Hf Hf O O O Na Zr Zr O O Zr O O O O O Na O Zr Zr O O O Zr", "tags": "000101000001100001110101011000110100001110110110101011000011010011101011212221211122111211212222122122212211221122212211112211121211211221221111111111111111111111111", "positions_angstrom": [[4.517, 4.554, 6.197], [3.075, 4.313, 6.89], [4.161, 9.939, 6.214], [6.576, 3.13, 12.396], [8.043, 7.101, 6.28], [4.309, 0.705, 10.237], [4.951, 3.144, 5.541], [3.866, 0.668, 8.695], [1.1, 3.578, 8.557], [8.564, 9.489, 8.646], [5.426, 1.963, 6.558], [9.794, 8.068, 10.466], [0.254, 5.89, 11.14], [9.339, 2.092, 8.285], [1.422, 2.11, 6.45], [8.844, 5.83, 5.683], [1.598, 0.598, 7.031], [7.57, 8.921, 16.331], [4.063, 1.571, 11.621], [9.848, 0.222, 10.593], [9.036, 8.365, 6.342], [6.172, 4.373, 11.369], [6.899, 2.22, 7.123], [9.793, 6.199, 17.009], [2.257, 0.732, 8.509], [5.43, 5.847, 11.211], [8.976, 9.426, 10.207], [7.51, 6.721, 7.777], [4.508, 1.939, 7.912], [8.569, 0.456, 6.388], [8.824, 6.926, 12.717], [9.146, 2.146, 16.112], [5.689, 4.797, 7.304], [3.854, 5.578, 11.563], [2.621, 10.382, 5.995], [6.006, 6.187, 8.076], [9.541, 4.578, 6.399], [8.461, 1.982, 6.904], [2.272, 7.101, 14.679], [5.583, 5.957, 9.578], [10.598, 1.593, 12.927], [9.264, 9.726, 7.178], [3.225, 4.2, 12.152], [10.139, 7.222, 11.799], [1.624, 3.633, 7.004], [3.622, 3.047, 11.04], [3.877, 3.102, 15.039], [5.227, 0.574, 5.743], [5.973, 7.181, 11.853], [0.638, 4.596, 6.14], [1.64, 4.056, 12.231], [5.017, 7.252, 7.355], [4.638, 6.847, 15.97], [1.132, 8.172, 14.304], [9.304, 4.631, 8.033], [4.519, 5.859, 5.206], [5.155, 7.275, 5.729], [0.322, 10.137, 7.223], [5.473, 1.921, 12.333], [3.006, 0.972, 12.632], [6.736, 7.377, 5.345], [1.774, 9.66, 14.436], [4.384, 8.617, 5.308], [4.37, 9.854, 7.854], [0.734, 5.96, 16.448], [9.992, 3.505, 10.509], [10.642, 4.393, 11.723], [8.979, 3.137, 5.882], [0.712, 7.97, 12.741], [10.008, 3.449, 8.917], [3.921, 3.922, 13.594], [7.758, 9.506, 11.298], [4.355, 2.621, 22.307], [2.728, 6.379, 19.639], [9.598, 1.21, 21.822], [4.357, 1.248, 23.781], [2.608, 3.739, 22.005], [2.268, 9.908, 18.77], [0.856, 2.624, 22.302], [4.526, 5.17, 19.728], [6.098, 1.241, 19.628], [2.495, 4.931, 18.29], [6.103, 1.21, 21.821], [4.353, 6.508, 23.752], [0.779, 1.905, 20.066], [0.842, 7.1, 20.098], [7.846, 0.003, 20.012], [2.61, 8.995, 21.993], [6.066, 6.423, 19.66], [8.955, 3.602, 15.528], [7.855, 4.069, 23.825], [9.603, 5.065, 18.242], [4.352, 4.066, 23.827], [0.858, 7.878, 22.273], [6.103, 5.217, 23.391], [9.604, 3.736, 22.01], [9.116, 2.378, 17.774], [4.361, 9.304, 23.811], [9.608, -0.046, 23.399], [9.307, 9.822, 15.744], [6.103, 3.736, 22.015], [0.857, 4.069, 23.82], [7.858, 7.875, 22.277], [4.131, 3.638, 18.327], [0.854, 6.508, 23.745], [6.101, 6.464, 21.799], [4.308, 7.692, 20.129], [9.445, 6.451, 19.752], [6.112, 8.993, 21.996], [2.608, 6.468, 21.795], [4.357, 2.475, 20.181], [6.077, 2.846, 18.242], [7.852, 1.25, 23.782], [0.86, 9.306, 23.811], [0.857, 1.25, 23.772], [9.474, 1.191, 19.48], [4.359, 7.876, 22.275], [7.852, 6.509, 23.754], [1.562, 1.086, 14.065], [6.038, 7.963, 18.247], [10.36, 8.212, 15.313], [6.439, 0.162, 17.919], [9.599, 6.465, 21.796], [7.862, 9.305, 23.816], [7.761, 5.186, 20.034], [9.348, 7.499, 17.968], [7.891, 7.764, 20.114], [2.607, 5.217, 23.384], [7.961, 2.534, 20.064], [7.853, 2.622, 22.308], [9.452, 10.247, 17.956], [7.79, 9.186, 18.49], [9.605, 5.216, 23.386], [2.908, 7.413, 17.913], [6.559, 5.464, 17.799], [6.11, -0.046, 23.4], [2.611, 1.212, 21.82], [7.799, 3.919, 18.466], [9.608, 8.994, 21.994], [2.611, -0.046, 23.397], [6.83, 3.891, 13.784], [2.67, 1.086, 19.65], [4.029, 9.107, 18.315], [2.389, 2.505, 15.09], [3.008, 2.106, 18.025], [4.395, 9.748, 16.48], [5.265, 3.509, 9.405], [7.184, 8.345, 13.037], [5.946, 0.272, 15.782], [7.862, 2.351, 11.852], [10.393, 1.148, 15.653], [2.776, 6.049, 16.382], [7.929, 1.102, 15.747], [9.684, 4.356, 12.983], [6.006, 9.573, 14.115], [8.748, 9.833, 13.764], [6.911, 6.78, 14.349], [3.984, 8.577, 14.46], [4.54, -0.028, 19.749], [8.338, 5.124, 14.175], [8.978, 0.78, 12.282], [3.98, 4.22, 16.243], [4.999, 1.964, 15.251], [8.531, 6.058, 16.02], [6.511, 6.989, 16.338]]}, "run_times": ["melt and quench of 2 cells with the learned potential PET-MAD, 64 runs (165 atoms): 2,110 to 6,546 s each on 4 vCPUs (AMD EPYC, Intel Xeon).", "r²SCAN relaxation, 128 runs (165 atoms): 109 to 1,124 s each on 16 vCPUs (AMD EPYC, Intel Xeon).", "HSE06 single point, 4 runs (165 atoms): 453 to 757 s each on 16 vCPUs (AMD EPYC)."]}